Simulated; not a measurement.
{"series": "Co(acac)* (acac is acetylacetonate, C5H7O2), on the clean faces of conductors", "what_changes": "the face", "about": "These values are gathered from the members' own records, and the series may have further members that aren't given here. A pair of members is compared in the methods that have both. The methods disagree on it if two put it in opposite orders, each by more than any stated margin, and it's otherwise too close to tell if one is within that margin. Signs are counted likewise. A percentage is null where the mean size is within the margin. Agreement between methods doesn't show that they're right.", "quantities": [{"quantity": "the energy of Co(solid) + 5 CH4(g) + 2 H2O(g) → Co(acac)* + 8.5 H2(g), in eV", "methods_and_checks": ["Plane-wave PAW DFT. rev-vdW-DF2 made the structures and vibrations, from starts that learned potentials proposed, and r²SCAN+rVV10, optB88-vdW and RPBE are single points on those structures. optB88-vdW is close kin to rev-vdW-DF2, so their agreement shows little, and RPBE has no dispersion, so it binds large fragments too weakly. A star marks what is adsorbed. Each fragment is alone in its cell on a clean face, where a film that grows is crowded and rough. Energies are electronic, with no zero-point energy unless they say so. Against 9 binding energies of H, O and small molecules on Ru, Rh and Ir, derived from measurements, the mean absolute error was 0.33 eV (29% of the mean size) in rev-vdW-DF2, 0.49 (43%) in r²SCAN+rVV10, 0.33 (29%) in optB88-vdW and 0.29 (25%) in RPBE. In rev-vdW-DF2, all of them were too strong. RPBE's error is mostly that of NH₃ and two alkanes, which it binds too weakly or not at all. In rev-vdW-DF2, 7 differences between them of over 0.2 eV (0.61 on average) were 25% off, and 100% had the right sign. So rev-vdW-DF2 missed our pass mark (0.2 eV and 25%, with differences under 50% off and 85% right in sign). Trends between faces are barely tested. No measured case had a halogen, a precursor or a large ligand, or was on Mo or a compound. In all 26 whole reactions that were checked against tabulated enthalpies (of metal halides, carbonyls and RuO₄), all four methods put the way from the gaseous precursor to the film too far uphill, by a mean 1.6 to 1.9 eV a molecule (47% to 57% of the mean size). Their spread doesn't show this error, and how it's shared among the steps is unknown."], "members": [{"member": "Co(0001)", "rev-vdW-DF2": 4.95, "r²SCAN+rVV10": 5.34, "optB88-vdW": 4.81, "RPBE": 7.58}, {"member": "CoAl(110)", "note": "It has a moment, but r²SCAN+rVV10 would make the whole slab a magnet. So that method ran without spin, and its energy includes rev-vdW-DF2's change with spin, of -0.55 eV. It had the program's warning on its electronic state: lower energy magnetic state. The solid metal has r²SCAN+rVV10's own change with spin, which is larger than rev-vdW-DF2's. So no energy against it is given in that method where the surface takes rev-vdW-DF2's.", "rev-vdW-DF2": 4.42, "optB88-vdW": 4.25, "RPBE": 6.57}, {"member": "CoSi(100)", "note": "It has a moment, but r²SCAN+rVV10 would make the whole slab a magnet. So that method ran without spin, and its energy includes rev-vdW-DF2's change with spin, of -0.03 eV.", "rev-vdW-DF2": 4.23, "r²SCAN+rVV10": 4.97, "optB88-vdW": 4.04, "RPBE": 6.43}, {"member": "CoSi₂(110)", "rev-vdW-DF2": 3.11, "r²SCAN+rVV10": 3.68, "optB88-vdW": 3.05, "RPBE": 5.42}, {"member": "CoSi₂(111)", "rev-vdW-DF2": 4.15, "r²SCAN+rVV10": 4.84, "optB88-vdW": 4.05, "RPBE": 6.06}], "agreement": {"margin": 0.05, "all methods but RPBE": {"on_each_member's_sign": {"agree": 5, "disagree": 0}, "on_each_pair's_order": {"agree": 9, "disagree": 0, "too_close_to_tell": 1}}, "all methods": {"on_each_member's_sign": {"agree": 5, "disagree": 0}, "on_each_pair's_order": {"agree": 9, "disagree": 0, "too_close_to_tell": 1}}, "optB88-vdW against rev-vdW-DF2": {"on_each_member's_sign": {"agree": 5, "disagree": 0}, "on_each_pair's_order": {"agree": 9, "disagree": 0, "too_close_to_tell": 1}, "mean_difference": -0.132, "mean_absolute_difference_as_percent_of_the_mean_size": 3.2, "mean_absolute_difference_in_changes_between_members_as_percent_of_their_mean_size": 8.4}, "r²SCAN+rVV10 against rev-vdW-DF2": {"on_each_member's_sign": {"agree": 4, "disagree": 0}, "on_each_pair's_order": {"agree": 6, "disagree": 0}, "mean_difference": 0.597, "mean_absolute_difference_as_percent_of_the_mean_size": 14.5, "mean_absolute_difference_in_changes_between_members_as_percent_of_their_mean_size": 20.9}, "RPBE against rev-vdW-DF2": {"on_each_member's_sign": {"agree": 5, "disagree": 0}, "on_each_pair's_order": {"agree": 10, "disagree": 0}, "mean_difference": 2.24, "mean_absolute_difference_as_percent_of_the_mean_size": 53.7, "mean_absolute_difference_in_changes_between_members_as_percent_of_their_mean_size": 40.5}}}]}